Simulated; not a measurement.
{"material": "amorphous In₆₄Zn₂₁Ga₉Sn₆ oxide", "family": "amorphous oxide semiconductors", "design": {"base": "In", "second": "Ga", "second_percent": 9, "third": "Sn", "third_percent": 6, "fourth": "Zn", "fourth_percent": 21}, "nominal_atomic_percent": {"Ga": 3.71, "In": 26.39, "O": 58.76, "Sn": 2.47, "Zn": 8.66}, "method": "One cell of this glass, which learned potentials quenched from the melt and DFT then relaxed. One cell's values scatter about the glass's. Springs kept the hot anions from pairing. So fast a quench leaves more disorder than a real glass has, and the composition may really crystallise or unmix. VASP then calculated the cells in r²SCAN+rVV10 at one k-point, without spin. A cell counts as relaxed if no force is over 0.15 eV/Å. A learned potential proposes how the ions follow a strain or a field, and directions in which it slides are pinned. That can leave one cell's modulus a fifth too high. The moduli are Voigt's averages, an upper bound. Neighbours are counted within 1.32 times the cation's usual distance to its three nearest anions, and their means are over the cations. The mean bond length averages each kind of bond's median. The formation energy is from the elements' crystals and molecules, whose runs had their own cutoff and k-meshes, with no correction. The electrons' responses are plain r²SCAN's. ε∞ is from our DFT code, by perturbation theory on a 3×3×3 mesh, with the cells as VASP had relaxed them. The ions' part of κ is VASP's, with Born charges from a finite field at one k-point. The spectrum is VASP's, of independent electrons on a 3×3×3 mesh, with the empty bands raised by HSE06's shift. Tauc's line is fitted where α is 30,000 to 200,000 per cm, and no gap is given where it ends well below the cells' lowest transitions. The index is at 633 nm, from our DFT code's ε∞, with that spectrum's dispersion.", "check_against_measurements": {"summary": "Against measurements on dense films and bulk glasses of oxides and oxynitrides, this method's mean error, and its root-mean-square error in a change, were: density 1% low and 5% (45 cases); Young's modulus 18% low and 21% (29 cases); index 1% high and 3% (34 cases); dielectric constant κ 3% low and 37% (76 cases); Tauc gap 13% low and 23% (31 cases, and 1 with no value). Over amorphous materials of all sorts, they were 1% high and 2% for 50 bond lengths, and 1% high and 13% for 53 coordination numbers. No formation energy or thermal conductivity was compared. Those cases had ε∞ from VASP's finite field at one k-point, so the index and κ with our DFT code's ε∞ haven't been compared with measurements.", "properties": {"density": {"bar": "met", "least_change_taken_as_resolved": "12%"}, "Young's modulus": {"bar": "missed, with an error in a change of 21% (23% among films), against a bar of 11% and 64% for predicting no change", "least_change_taken_as_resolved": "26%"}, "refractive index": {"bar": "missed, with an error in a change of 4.1% among films, against a bar of 3.5% and 19% for predicting no change", "least_change_taken_as_resolved": "7%"}, "dielectric constant κ": {"bar": "missed, with an error in a change of 37% (45% among films), against a bar of 15% and 90% for predicting no change", "least_change_taken_as_resolved": "57%"}, "mean bond length": {"bar": "missed, with an error in a change of 2.7% among films, against a bar of 2% and 22% for predicting no change", "least_change_taken_as_resolved": "4%"}, "mean coordination number": {"bar": "missed, with an error in a change of 13% (15% among films), against a bar of 10% and 69% for predicting no change", "least_change_taken_as_resolved": "17%"}}}, "atoms_in_the_cell": {"Ga": 4, "In": 26, "O": 59, "Sn": 3, "Zn": 8}, "density_g_per_cm3": 6.549, "youngs_modulus_gpa": 120.8, "mean_coordination": 5.317, "mean_bond_length_angstrom": 2.108, "formation_energy_ev_per_atom": -1.782, "static_dielectric_constant": 13.81, "refractive_index": 2.149, "bulk_modulus_gpa": 103.519, "shear_modulus_gpa": 46.266, "electronic_dielectric_constant": 4.354, "hse06_gap_between_levels_at_gamma_ev": 2.086, "failures": [], "structure_from_the_learned_potential": {"cubic_cell_side_angstrom": 10.939, "positions_angstrom": {"Ga": [[0.385, 0.303, 3.61], [2.82, 10.71, 10.766], [2.382, 3.012, 2.782], [4.77, 3.946, 1.213]], "In": [[9.115, 7.539, 3.827], [3.232, 2.092, 7.622], [9.078, 10.391, 6.025], [7.134, 8.813, 0.756], [10.846, 7.597, 6.461], [5.856, 0.222, 5.614], [2.934, 9.077, 2.834], [8.822, 0.729, 1.237], [1.316, 4.843, 7.578], [2.556, 6.238, 4.327], [8.626, 10.716, 9.024], [5.77, 8.206, 3.971], [1.221, 5.978, 1.355], [6.363, 2.807, 7.456], [7.489, 7.731, 6.788], [1.389, 2.868, 10.412], [5.251, 3.52, 4.52], [5.936, 1.112, 10.424], [0.146, 2.061, 6.671], [2.742, 9.792, 6.007], [5.262, 0.833, 2.476], [9.577, 7.564, 9.486], [1.891, 7.726, 9.104], [10.919, 9.246, 0.822], [8.363, 2.341, 4.748], [9.322, 3.103, 9.879]], "O": [[8.949, 8.927, 7.805], [5.917, 2.501, 1.044], [1.946, 9.834, 1.168], [0.907, 1.942, 2.862], [10.183, 8.942, 4.942], [8.779, 2.544, 2.586], [4.381, 7.598, 2.482], [0.344, 9.109, 9.686], [8.052, 1.431, 10.2], [7.073, 3.833, 5.674], [3.033, 6.307, 7.924], [7.207, 9.423, 5.428], [5.662, 7.65, 7.915], [3.96, 5.019, 5.312], [6.905, 10.838, 1.4], [4.327, 0.325, 0.627], [6.549, 10.457, 9.124], [4.557, 10.202, 6.999], [9.845, 3.638, 5.661], [3.615, 7.838, 5.34], [1.378, 8.83, 7.241], [8.941, 9.655, 10.856], [10.937, 3.278, 8.578], [5.775, 4.534, 2.684], [5.505, 4.997, 8.075], [9.047, 6.609, 5.752], [2.964, 3.572, 1.041], [8.228, 6.291, 8.234], [10.15, 0.951, 4.945], [5.377, 8.453, 10.661], [4.761, 10.125, 3.826], [9.748, 5.755, 2.944], [7.474, 8.01, 2.682], [1.574, 4.645, 3.215], [0.193, 6.53, 8.389], [0.92, 5.943, 5.661], [1.579, 7.408, 2.87], [7.864, 6.981, 10.74], [0.211, 4.331, 0.564], [6.212, 6.759, 5.411], [4.81, 2.108, 6.157], [2.628, 6.564, 10.777], [10.519, 7.187, 0.548], [3.936, 2.316, 3.347], [1.961, 0.98, 9.708], [7.881, 3.785, 8.497], [1.858, 10.287, 4.157], [10.18, 10.46, 2.362], [1.829, 3.233, 6.373], [10.449, 1.823, 0.262], [2.627, 3.754, 8.969], [10.138, 0.437, 7.748], [8.141, 4.422, 0.191], [3.155, 9.448, 9.388], [5.0, 2.097, 8.873], [6.514, 1.558, 4.022], [1.885, 0.603, 6.952], [7.653, 1.085, 6.538], [5.238, 5.281, 10.825]], "Sn": [[5.033, 9.277, 8.796], [4.637, 6.38, 6.643], [6.981, 5.404, 9.579]], "Zn": [[3.873, 5.113, 9.388], [4.354, 7.104, 0.615], [8.525, 4.864, 6.663], [0.933, 10.575, 8.429], [9.063, 5.921, 1.121], [10.786, 4.818, 4.395], [10.539, 3.041, 1.894], [7.34, 3.643, 1.883]]}}, "structure_relaxed_by_dft": {"cubic_cell_side_angstrom": 10.885, "positions_angstrom": {"Ga": [[0.377, 0.292, 3.602], [2.8, 10.666, 10.705], [2.37, 2.995, 2.78], [4.732, 3.926, 1.207]], "In": [[9.099, 7.519, 3.773], [3.22, 2.078, 7.581], [9.043, 10.335, 5.986], [7.086, 8.781, 0.73], [10.807, 7.57, 6.413], [5.836, 0.208, 5.588], [2.907, 9.042, 2.815], [8.783, 0.733, 1.24], [1.32, 4.827, 7.503], [2.583, 6.257, 4.244], [8.601, 10.686, 8.973], [5.735, 8.12, 3.946], [1.144, 5.962, 1.363], [6.344, 2.791, 7.425], [7.461, 7.686, 6.737], [1.39, 2.866, 10.349], [5.226, 3.515, 4.514], [5.919, 1.107, 10.384], [0.161, 2.057, 6.628], [2.748, 9.747, 5.988], [5.242, 0.82, 2.474], [9.525, 7.544, 9.43], [1.865, 7.679, 9.074], [10.858, 9.197, 0.839], [8.34, 2.341, 4.717], [9.296, 3.111, 9.846]], "O": [[8.92, 8.887, 7.743], [5.893, 2.491, 1.055], [1.918, 9.824, 1.177], [0.888, 1.939, 2.863], [10.165, 8.923, 4.885], [8.739, 2.553, 2.576], [4.258, 7.423, 2.564], [0.342, 9.072, 9.653], [8.016, 1.443, 10.153], [7.058, 3.818, 5.64], [3.025, 6.292, 7.903], [7.179, 9.358, 5.363], [5.654, 7.59, 7.899], [3.922, 4.999, 5.277], [6.88, 10.778, 1.422], [4.316, 0.299, 0.633], [6.546, 10.339, 9.164], [4.566, 10.14, 6.988], [9.819, 3.631, 5.633], [3.626, 7.813, 5.341], [1.384, 8.783, 7.21], [8.901, 9.614, 10.801], [0.004, 3.273, 8.516], [5.724, 4.544, 2.684], [5.472, 4.945, 8.024], [9.023, 6.588, 5.688], [2.928, 3.522, 1.019], [8.199, 6.261, 8.174], [10.084, 0.962, 4.919], [5.289, 8.395, 10.664], [4.731, 10.039, 3.782], [9.723, 5.724, 2.904], [7.419, 7.909, 2.638], [1.582, 4.653, 3.171], [0.184, 6.489, 8.342], [0.961, 5.944, 5.609], [1.478, 7.434, 2.853], [7.784, 6.966, 10.651], [0.17, 4.319, 0.514], [6.192, 6.683, 5.385], [4.791, 2.091, 6.125], [2.579, 6.519, 10.752], [10.426, 7.161, 0.544], [3.927, 2.296, 3.341], [1.972, 0.994, 9.627], [7.857, 3.768, 8.457], [1.867, 10.255, 4.147], [10.1, 10.389, 2.376], [1.84, 3.223, 6.299], [10.423, 1.786, 0.261], [2.622, 3.742, 8.906], [10.105, 0.439, 7.701], [8.073, 4.408, 0.189], [3.123, 9.397, 9.336], [4.979, 2.061, 8.832], [6.501, 1.533, 4.01], [1.887, 0.602, 6.891], [7.616, 1.058, 6.546], [5.206, 5.256, 10.772]], "Sn": [[5.007, 9.208, 8.782], [4.612, 6.336, 6.616], [6.937, 5.384, 9.512]], "Zn": [[3.836, 5.105, 9.36], [4.306, 7.02, 0.666], [8.514, 4.845, 6.629], [0.941, 10.519, 8.38], [8.959, 5.915, 1.115], [10.759, 4.806, 4.376], [10.491, 3.044, 1.878], [7.301, 3.66, 1.894]]}}, "run_times": ["r²SCAN response to a field in our DFT code, 4 runs (97 to 102 atoms): 29 to 30 s each on one H100."]}